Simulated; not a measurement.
{"formula": "Bi6HfO8(PO4)2", "space_group": "C2", "property": "point defect", "of": {"defect": "N on O's site", "site": ["O", "2b", 0, 0.7638, 0.5]}, "method": {"name": "r²SCAN supercell at one k-point, searched from several starting structures in PBEsol, relaxed in VASP, given its energies by single points in our DFT code, corrected for its size, and set against HSE06's band edges", "program": "VASP 6.6.1 for the supercells' structures, with our DFT code for their energies, our DFT code for the band edges and the permittivity, and pydefect 0.10.1 for the correction", "known_error": "Twenty-four acceptors' levels were 0.26 eV from measured ones on average, and mostly too deep; formation energies were 0.5 eV off for Schottky and Frenkel pairs, nearly all in halides, and a like calculation of neutral oxygen vacancies was 0.8 eV off. All those tests but the oxygen vacancies' had VASP's energies for the supercells, and not our DFT code's. The cells weren't relaxed again in our DFT code, which would usually change the energies only slightly. A capture's relaxation and emission peak are more sensitive to that."}, "notes": ["The remaining notes are on the crystal's structure and ground state.", "With spin–orbit coupling a gap in r²SCAN is usually too narrow, so it needn't be nearer the real one than the gap without."], "values": {"host_band_gap_eV": 4.11, "stable_charges": null, "transition_levels": [{"charges": "+3/-1", "above_valence_band_eV": null, "below_conduction_band_eV": null}], "formation_energy_with_fermi_level_at_valence_band_top_eV": {"+3": null, "+2": null, "0": 3.67, "-1": 4.85}, "formation_energy_with_fermi_level_in_mid_gap_eV": 2.79, "growth_for_these_energies": {"favours_the_defect": "most", "chemical_potentials_from_elements_at_0_K_eV": {"N": -1.03, "O": -2.25}, "in_equilibrium_with": ["elemental Bi", "N₂ gas at 1000 K and 1 bar", "solid HfO₂ from the Materials Project", "solid BiPO₄ from the Materials Project"]}, "unpaired_electrons": {"+3": null, "-1": 0}, "capture_of_a_carrier": {"charge_before": 0, "captures": "electron", "zero_phonon_line_eV": 2.93, "relaxation_energy_eV": null, "mean_phonon_energy_meV": null, "huang_rhys_factor": null, "classical_barrier_to_nonradiative_capture_eV": null, "emission_peak_if_radiative_eV": null, "emission_width_at_300_K_eV": null}}, "structure": {"cell": {"a": 15.581, "b": 5.458, "c": 11.429, "beta": 132.78}, "sites": [["Bi", "4c", 0.0089, 0, 0.3503], ["Bi", "4c", 0.1654, 0.4974, 0.6786], ["Bi", "4c", 0.1799, 0.5556, 0.0174], ["Hf", "2a", 0, 0.9827, 0], ["P", "4c", 0.1326, 0.4794, 0.2774], ["O", "2b", 0, 0.2493, 0.5], ["O", "2b", 0, 0.7638, 0.5], ["O", "4c", 0.0507, 0.6972, 0.166], ["O", "4c", 0.0683, 0.2427, 0.172], ["O", "4c", 0.1383, 0.4644, 0.4144], ["O", "4c", 0.1465, 0.7367, 0.8189], ["O", "4c", 0.1474, 0.2304, 0.8142], ["O", "4c", 0.1529, 0.9294, 0.058], ["O", "4c", 0.2486, 0.5017, 0.318]], "relaxed_in": "r²SCAN", "starting_structure": "a guess, made by putting other elements into another crystal's structure, and relaxing or resizing it with learned potentials"}, "ground_state": {"method": "r²SCAN", "program": "our DFT code", "energy_above_hull_meV_per_atom": 0, "magnetic_order": "none"}, "notes_on_the_results": {"notes": ["Charges from +3 to −1 were calculated, in a supercell of 75 atoms whose images lie 11.3 Å apart. There, at one mean-value k-point, away from Γ, VASP relaxed 20 defect structures with PBEsol, and then, with r²SCAN, the best at each charge that the defect held. A relaxation stops, often at its first step in the second functional, once it is predicted to gain under 4 meV more in the first or 8 meV in the second, and that gain is counted. One that runs out of steps may have up to 50 meV left. The size correction (after Kumagai and Oba) uses a static permittivity of 19 to 47 by axis. Of three sites it is on the one that is lowest at a charge of −1, by 0.06 and 0.51 eV in PBEsol. Its other charges were started only there, and on another site its levels may differ. Of the nine sites that O has, only three were calculated.", "Aligned by the mean electrostatic potential, HSE06's valence-band top lies 0.53 eV below r²SCAN's, and its conduction-band bottom 0.22 eV above r²SCAN's, whose gap is 3.36 eV with the supercell's settings. These values leave out spin–orbit coupling, which narrows the ground state's gap by 0.35 eV. Unless it is said below, a deep level stays put while those edges move, so its depth changes by that edge's shift.", "The formation energies and levels are from single points in our DFT code with r²SCAN, at the same k-point, on the structures that VASP relaxed: the perfect cell's and the defect's at charges of +3, +2, +1, 0 and −1, and also as the trapped hole distorts it. The elements' energies are our DFT code's too, as the chemical potentials are. The structures, the spins, the orbitals that decide which states count and the relaxation that follows a capture are VASP's. So are r²SCAN's own gap and band edges above.", "At a charge of −1, it has 4 Bi at 2.21 to 2.28 Å and 3 O at 2.75 Å, where O had 4 Bi at 2.22 to 2.40 Å and 3 O at 2.65 to 2.69 Å. At a charge of +3, with two unpaired electrons and 85% of the atoms' spin on one N and one O, it has 3 O at 1.27 to 2.75 Å, where O had 4 Bi at 2.22 to 2.40 Å and 3 O at 2.65 to 2.69 Å (of which 4 Bi are now 2.53 to 2.89 Å away), and lies 0.4 Å off the site, and one O atom has moved 1.1 Å towards the defect's site.", "At a charge of 0 the defect can capture an electron from the conduction-band bottom, which frees 2.93 eV. The energy that the atoms then give to phonons is too sensitive to the small forces that were left on the initial structure, so it isn't given, and nor is what follows from it. Any error in HSE06's gap passes into these energies. This capture is at the level (0/−1), 1.18 eV above the valence-band top and 2.93 eV below the conduction-band bottom. That isn't among the levels above, since the state at a charge of 0 didn't come out stable. In that state, with one unpaired electron and 48% of the atoms' spin on one N, it has 4 Bi at 2.26 to 2.35 Å and 3 O at 2.72 to 2.75 Å, where O had 4 Bi at 2.22 to 2.40 Å and 3 O at 2.65 to 2.69 Å.", "N₂ and O₂ are taken as no richer than at 1000 K and 1 bar, and all else is at 0 K. With the Fermi level near enough to the valence-band top its energy is below zero, so it would form until it had pushed the Fermi level back.", "No charge more positive than +3 was calculated, though it may reach one, so a level may be missing, and the formation energy too high. Each charge's spin was chosen at a k-point that splits degenerate levels, and in PBEsol unless another came close there, so a higher one may be the true one. Only the nearest neighbours are listed, so longer bonds may be left out. In such a compound of Bi, HSE06's gap may be too wide as well as too narrow, and the levels' depths err with it. The edges' error also passes into the formation energies of charged states, and of those with a shallow or localised carrier.", "With two or more holes, this defect may have a lower structure than the search found, since the atoms around it can then bond or move in more ways than were tried. So the values that this is likeliest to change aren't given, and the others are for the structures that were found.", "The remaining notes are on the crystal's structure and ground state.", "Without spin–orbit coupling, a wide gap in r²SCAN of an oxide of Bi is typically within about 10% of the measured edge of absorption."]}, "run_times": {"this_property": ["Our DFT code, r²SCAN single point, 8 runs: from 18 s (25 atoms, 24 k-points) to 2.7 min (75 atoms, 1 k-point, spin-polarised, charged cell) on 4 vCPUs, summing to 10 min.", "Our DFT code, HSE06 single point with band energies (25 atoms, 24 k-points, bands at 1 k-point): 2.7 min on 16 vCPUs (AMD EPYC).", "Our DFT code, r²SCAN single point with band energies (25 atoms, 72 k-points, bands at 4 k-points): 15 s on 16 vCPUs (AMD EPYC).", "Our DFT code, r²SCAN DFPT Γ-point phonons, permittivity and Born charges with their ground state (25 atoms, 24 k-points, further k-points of its own for the field's response): 1.8 min on 16 vCPUs (AMD EPYC).", "Our DFT code, r²SCAN DFPT Γ-point phonons with their ground state (25 atoms, 120 k-points): 4.3 min on 16 vCPUs (AMD EPYC).", "pydefect, finite-size charge corrections, 32 runs: 1 to 3 s each on 4 vCPUs, summing to 79 s.", "Our DFT code, r²SCAN single point with band energies (25 atoms, 72 k-points, bands at 13 k-points): 2.0 min on 4 vCPUs (Intel Xeon).", "Its runs, timed or not, include those on the perfect crystal, and any on an element, but not those behind its hull of competing phases."]}}